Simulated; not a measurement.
{"formula": "La3Ga5SnO14", "space_group": "P321", "property": "phonon spectrum", "method": {"name": "harmonic phonons by finite displacements in r²SCAN", "program": "Our DFT code for the forces and phonopy 4.13 for the interpolation, with our own scripts for the force constants and sums", "known_error": "In our tests of r²SCAN, 11 of 136 crystals with a measured structure had an imaginary mode, and in 7 crystals whose lowest mode was at 20i to 73i cm⁻¹, VASP's lay within 9 cm⁻¹ of it."}, "notes": ["The force constants are from frozen waves at 6 distinct wavevectors, on a superlattice that is at least 16 Å across.", "The LO–TO splitting is from Born charges and ε∞ found by perturbation theory in our DFT code with r²SCAN.", "The zone's boundary is listed only where a wave doubles the cell.", "The dispersion's lines are in the reciprocal axes of the conventional cell, and run from Γ up to the wave that doubles the primitive cell. A point with * is interpolated, which is least sure for the lowest branches, and can make a real mode imaginary. At ζ = 0 the longitudinal modes have their shift for that direction.", "A negative frequency is an imaginary one.", "The values leave out spin–orbit coupling.", "The remaining notes are on the crystal's structure and ground state.", "The gap in r²SCAN is typically 20 to 30% too narrow, by our tests."], "caution": "Some of these results are doubtful; see the notes after them.", "structure": {"cell": {"a": 8.281, "c": 5.167}, "sites": [["La", "3e", 0.4279, 0, 0], ["Ga", "2d", "1/3", "2/3", 0.4697], ["Ga", "3f", 0.7558, 0, 0.5], ["Sn", "1a", 0, 0, 0], ["O", "2d", "1/3", "2/3", 0.8191], ["O", "6g", 0.0828, 0.2266, 0.7585], ["O", "6g", 0.147, 0.6886, 0.3049]], "relaxed_in": "r²SCAN", "starting_structure": "a measured one from the Crystallography Open Database"}, "values": {"has_imaginary_modes": true, "most_imaginary_frequency_cm-1": -20, "most_imaginary_at": "Γ", "highest_frequency_cm-1": 756, "optical_frequencies_at_gamma_cm-1": [-20, 88, 88, 95, 95, 102, 102, 103, 116, 116, 116, 142, 153, 153, 172, 175, 175, 176, 193, 193, 202, 204, 229, 229, 235, 235, 243, 265, 265, 269, 280, 280, 305, 305, 309, 309, 311, 337, 346, 346, 429, 429, 463, 463, 488, 489, 489, 506, 510, 545, 545, 567, 594, 594, 618, 642, 642, 655, 659, 688, 691, 691, 719, 719, 739, 756], "frequencies_at_zone_boundary_cm-1": {"M": [50, 50, 54, 63, 66, 73, 80, 98, 99, 112, 115, 123, 132, 134, 142, 146, 154, 155, 174, 174, 180, 183, 188, 206, 219, 225, 232, 233, 242, 246, 255, 270, 272, 281, 283, 296, 307, 308, 316, 325, 334, 355, 390, 427, 428, 470, 478, 481, 500, 504, 508, 515, 546, 547, 567, 596, 612, 621, 648, 656, 658, 680, 690, 692, 701, 708, 733, 748, 750], "A": [66, 66, 78, 78, 90, 90, 94, 98, 110, 110, 117, 120, 120, 121, 125, 125, 171, 171, 174, 174, 182, 185, 187, 202, 216, 222, 222, 237, 237, 237, 241, 241, 251, 262, 294, 294, 300, 300, 321, 321, 347, 347, 361, 434, 434, 483, 483, 495, 495, 502, 515, 515, 517, 528, 576, 603, 603, 633, 647, 647, 667, 667, 674, 688, 723, 723, 723, 750, 754], "L": [67, 68, 78, 84, 86, 92, 94, 94, 105, 106, 113, 114, 128, 134, 137, 156, 159, 160, 162, 176, 176, 197, 200, 205, 205, 216, 216, 227, 231, 243, 246, 254, 268, 271, 274, 303, 305, 311, 317, 319, 337, 341, 369, 431, 438, 464, 475, 485, 492, 499, 515, 521, 539, 556, 564, 605, 607, 617, 645, 651, 658, 670, 674, 708, 721, 722, 726, 744, 745]}, "dispersion_cm-1": {"(ζ, 0, 0)": {"ζ = 0": [-20, 0, 0, 0, 88, 90, 95, 97, 102, 103, 109, 116, 116, 124, 142, 153, 161, 172, 175, 176, 183, 193, 195, 202, 204, 229, 229, 235, 243, 261, 265, 269, 275, 280, 286, 305, 305, 309, 311, 319, 337, 346, 385, 429, 433, 463, 473, 488, 489, 506, 510, 514, 545, 553, 567, 594, 618, 621, 642, 655, 659, 687, 688, 691, 696, 719, 730, 739, 756], "ζ = 1/4*": [17, 29, 32, 59, 79, 81, 88, 94, 103, 104, 110, 123, 126, 132, 139, 151, 158, 164, 173, 176, 181, 186, 195, 199, 213, 230, 231, 235, 242, 253, 265, 265, 277, 279, 284, 299, 305, 309, 315, 321, 337, 351, 387, 427, 431, 467, 476, 483, 496, 505, 509, 514, 546, 550, 567, 595, 615, 620, 645, 655, 659, 683, 688, 692, 699, 714, 732, 743, 754], "ζ = 1/2": [50, 50, 54, 63, 66, 73, 80, 98, 99, 112, 115, 123, 132, 134, 142, 146, 154, 155, 174, 174, 180, 183, 188, 206, 219, 225, 232, 233, 242, 246, 255, 270, 272, 281, 283, 296, 307, 308, 316, 325, 334, 355, 390, 427, 428, 470, 478, 481, 500, 504, 508, 515, 546, 547, 567, 596, 612, 621, 648, 656, 658, 680, 690, 692, 701, 708, 733, 748, 750]}, "(ζ, ζ, 0)": {"ζ = 0": [-20, 0, 0, 0, 88, 90, 95, 97, 102, 103, 109, 116, 116, 124, 142, 153, 161, 172, 175, 176, 183, 193, 195, 202, 204, 229, 229, 235, 243, 261, 265, 269, 275, 280, 286, 305, 305, 309, 311, 319, 337, 346, 385, 429, 433, 463, 473, 488, 489, 506, 510, 514, 545, 553, 567, 594, 618, 621, 642, 655, 659, 687, 688, 691, 696, 719, 730, 739, 756], "ζ = 1/3*": [39, 39, 61, 69, 73, 73, 91, 99, 99, 118, 118, 120, 123, 134, 134, 143, 160, 160, 166, 182, 182, 186, 190, 190, 223, 223, 238, 240, 240, 241, 260, 260, 272, 278, 278, 298, 308, 308, 320, 328, 343, 343, 393, 426, 426, 476, 476, 479, 502, 502, 508, 514, 547, 547, 568, 605, 605, 615, 654, 657, 657, 679, 691, 691, 704, 704, 735, 749, 749], "ζ = 1/2": [50, 50, 54, 63, 66, 73, 80, 98, 99, 112, 115, 123, 132, 134, 142, 146, 154, 155, 174, 174, 180, 183, 188, 206, 219, 225, 232, 233, 242, 246, 255, 270, 272, 281, 283, 296, 307, 308, 316, 325, 334, 355, 390, 427, 428, 470, 478, 481, 500, 504, 508, 515, 546, 547, 567, 596, 612, 621, 648, 656, 658, 680, 690, 692, 701, 708, 733, 748, 750]}, "(0, 0, ζ)": {"ζ = 0": [0, 0, 0, 57, 88, 88, 95, 95, 102, 102, 112, 116, 116, 116, 144, 153, 153, 172, 175, 175, 190, 193, 193, 204, 209, 229, 229, 235, 235, 243, 265, 265, 269, 280, 280, 305, 305, 309, 309, 331, 337, 346, 346, 429, 429, 463, 463, 489, 489, 502, 506, 545, 545, 557, 567, 594, 594, 640, 642, 642, 659, 688, 691, 691, 719, 719, 728, 749, 756], "ζ = 1/4": [42, 45, 67, 76, 92, 93, 95, 98, 103, 107, 112, 112, 117, 123, 134, 150, 154, 157, 168, 172, 177, 190, 195, 202, 218, 224, 231, 233, 234, 235, 252, 257, 267, 287, 288, 293, 300, 301, 311, 334, 340, 343, 356, 423, 450, 452, 478, 492, 497, 499, 518, 523, 538, 538, 575, 591, 611, 635, 640, 645, 665, 666, 690, 692, 718, 724, 725, 751, 754], "ζ = 1/2": [66, 66, 78, 78, 90, 90, 94, 98, 110, 110, 117, 120, 120, 121, 125, 125, 171, 171, 174, 174, 182, 185, 187, 202, 216, 222, 222, 237, 237, 237, 241, 241, 251, 262, 294, 294, 300, 300, 321, 321, 347, 347, 361, 434, 434, 483, 483, 495, 495, 502, 515, 515, 517, 528, 576, 603, 603, 633, 647, 647, 667, 667, 674, 688, 723, 723, 723, 750, 754]}}, "density_of_states": {"bin_width_cm-1": 40, "percent_of_modes": [1, 6, 10, 8, 9, 8, 8, 7, 5, 1, 2, 3, 7, 3, 2, 4, 6, 5, 5], "percent_imaginary": "<0.1"}, "mean_frequency_cm-1": null, "zero_point_energy_meV_per_atom": null, "vibrational_entropy_J_per_K_mol_atoms": null, "isochoric_heat_capacity_J_per_K_mol_atoms": null}, "ground_state": {"method": "r²SCAN", "program": "our DFT code", "energy_above_hull_meV_per_atom": 0, "magnetic_order": "none"}, "notes_on_the_results": {"notes": ["There are imaginary modes at 1 of the 6 wavevectors that were calculated. The lowest calculated mode is 20i cm⁻¹ at Γ. It has 64% of its kinetic energy on O and 27% on La. O moves furthest. So the crystal would probably distort at 0 K, unless zero-point motion prevents it. Heat can make such a structure stable, which harmonic phonons can't show.", "The optical frequencies at Γ are without the shift of the longitudinal modes, which takes none above the highest.", "The sums over the modes don't count as values, since they need every mode to be real. With every imaginary mode taken as a real one of the same size, the sums over the zone give a mean frequency of 345 cm⁻¹, a zero-point energy of 64.1 meV per atom, and at 298 K an entropy of 21.6 and a heat capacity of 19.2 J/(K·mol of atoms). The lowest gap in the spectrum runs from 393 to 415 cm⁻¹."]}, "run_times": {"this_property": ["Our DFT code, r²SCAN single point (23 atoms, 96 k-points): 30 s on 4 vCPUs (AMD EPYC).", "Our DFT code, r²SCAN single point, 157 runs: from 13 s (23 atoms, 96 k-points) to 2.0 min (92 atoms, 24 k-points) on 16 vCPUs, summing to 2.1 h.", "Our DFT code, r²SCAN DFPT permittivity and Born charges with their ground state (23 atoms, 36 k-points, further k-points of its own for the field's response): 46 s on 4 vCPUs (AMD EPYC 9R45).", "phonopy, phonon spectrum and thermal properties from given force constants (23 atoms): 7 s on 4 vCPUs (AMD EPYC).", "phonopy, phonon density of states from given force constants (23 atoms): 4 s on 4 vCPUs (AMD EPYC).", "phonopy, phonon dispersion from given force constants (23 atoms): 2 s on 4 vCPUs (AMD EPYC).", "Together these used 34 vCPU-hours."]}}